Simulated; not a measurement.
{"formula": "La4Ni2InGe4", "space_group": "C2/m", "property": "relaxed structure and formation energy", "method": {"name": "r²SCAN", "program": "dft", "known_error": "On alloys and other crystals with few anions or none in our tests, it missed measured formation enthalpies by 0.05 eV per atom and volumes by 1.5% on average. Its competing phases and elements may have used any of our builds. Put on one zero, their energies agreed within 0.13 meV per atom in nine of ten, but about one magnetic run in fifty ended in another state."}, "notes": ["A learned potential took the relaxation's first steps, and DFT finished it. No distortion of lower symmetry was looked for, except any that an order of spins or orbitals brings, so the crystal may be unstable against one.", "The hull is built from a list of measured and predicted phases of these elements, in the same method. Most of those were relaxed by a learned potential and then loosely by DFT, which in a few left the potential's cell as it was.", "In our tests the cohesive energies of 22 transition metals missed by 0.4 eV per atom on average, and a compound carries its elements' errors in proportion.", "The states at the Fermi level are averaged over about 0.1 eV.", "A label such as La1 counts that element's sites, in the structure's order.", "Our list of phases has no other structure of this formula, so none was compared."], "structure": {"cell": {"a": 16.268, "b": 4.395, "c": 7.368, "beta": 107.97}, "sites": [["La", "4i", 0.3444, 0, 0.0588], ["La", "4i", 0.406, 0, 0.6162], ["Ni", "4i", 0.2112, 0, 0.652], ["In", "2a", 0, 0, 0], ["Ge", "4i", 0.0632, 0, 0.6558], ["Ge", "4i", 0.2165, 0, 0.3019]], "relaxed_in": "r²SCAN", "before_relaxation": {"source": "a calculated one, made by putting other elements into a structure from the Materials Project or the Crystallography Open Database and relaxing it with the learned potential PET-OMat", "space_group": "C2/m", "cell": {"a": 16.2, "b": 4.432, "c": 7.41, "beta": 108.73}, "sites": [["La", "4i", 0.3447, 0, 0.0551], ["La", "4i", 0.4086, 0, 0.6151], ["Ni", "4i", 0.2144, 0, 0.6489], ["In", "2a", 0, 0, 0], ["Ge", "4i", 0.0654, 0, 0.6588], ["Ge", "4i", 0.215, 0, 0.3007]]}}, "values": {"formation_energy_eV_per_atom": -0.803, "energy_above_hull_meV_per_atom": 22, "cohesive_energy_eV_per_atom": 4.71, "band_gap_eV": 0.0, "states_at_fermi_level_per_eV_per_atom": 0.42, "unenhanced_sommerfeld_coefficient_mJ_per_K2_per_mol_of_atoms": 0.98, "density_g_per_cm3": 7.15, "volume_Å3_per_atom": 22.78, "magnetic_order": "none", "dimensions_of_bonding": 3, "is_polar": false, "nearest_neighbours_Å": {"Ni–Ge": 2.42, "In–Ge": 3.02, "La–Ge": 3.09}, "neighbours": {"La1": "5 Ge (2 at 3.09, 1 at 3.14 and 2 at 3.35 Å), 3 Ni (1 at 3.11 and 2 at 3.37 Å), 2 In at 3.48 Å and 5 La at 3.66 to 4.03 Å", "La2": "7 Ge at 3.12 to 3.31 Å, 3 Ni (2 at 3.17 and 1 at 3.26 Å), 2 In at 3.53 Å and 4 La at 3.70 to 4.03 Å", "Ni": "4 Ge (1 at 2.42, 2 at 2.47 and 1 at 2.61 Å) and 6 La at 3.11 to 3.37 Å", "In": "2 Ge at 3.02 Å (180° apart) and 8 La (4 at 3.48 and 4 at 3.53 Å)", "Ge1": "1 Ni at 2.42 Å, 1 Ge at 2.57 Å (Ni–Ge–Ge 121°), 1 In at 3.02 Å and 6 La (2 at 3.09, 2 at 3.12 and 2 at 3.31 Å)", "Ge2": "3 Ni (2 at 2.47 and 1 at 2.61 Å) and 6 La at 3.14 to 3.35 Å"}, "shortest_distances_of_other_pairs_Å": {"Ni–Ni": 3.63}, "lowest_mixture_of_other_formulas": [{"formula": "La3Ni2Ge4", "space_group": "C2/m", "share_of_atoms": 0.622, "formation_energy_eV_per_atom": -0.847, "structure_is_from": "Alexandria"}, {"formula": "La3In5", "space_group": "Cmcm", "share_of_atoms": 0.145, "formation_energy_eV_per_atom": -0.686, "structure_is_by_analogy": true}, {"formula": "LaNiGe", "space_group": "I4_1md", "share_of_atoms": 0.131, "formation_energy_eV_per_atom": -0.765, "structure_is_by_analogy": true}, {"formula": "La4Ge3", "space_group": "I-43d", "share_of_atoms": 0.102, "formation_energy_eV_per_atom": -0.974, "structure_is_by_analogy": true}], "energy_above_that_mixture_meV_per_atom": 22}, "notes_on_the_results": {"notes": ["The formation energy is relative to double hcp La, ferromagnetic fcc Ni, tetragonal In and diamond Ge.", "The relaxed crystal is itself among the listed phases, one built by analogy with a form of Dy₄Ni₂InGe₄.", "No lower state came from starting with parallel or opposed spins."]}, "run_times": {"relaxation_and_ground_state": ["The learned potential PET-OMat, first guess at the structure, which DFT may not use (11 atoms): 7 s on 4 vCPUs (AMD EPYC).", "r²SCAN single point, 2 runs (11 atoms): 17 s (128 k-points, light settings) and 20 s (36 k-points, spin-polarised) on 4 vCPUs (AMD EPYC).", "r²SCAN single point, 9 runs: from 11 s (11 atoms, 128 k-points, spin-polarised, light settings) to 26 s (22 atoms, 64 k-points, spin-polarised, light settings) on 16 vCPUs (AMD EPYC), summing to 2.5 min.", "r²SCAN relaxation (11 atoms, 160 k-points, 6 steps): 23 s on 16 vCPUs (AMD EPYC).", "r²SCAN single point with band energies (11 atoms, 200 k-points, bands at 278 k-points): 23 s on 16 vCPUs (AMD EPYC).", "Together these used 55 vCPU-minutes."]}}